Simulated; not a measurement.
{"formula": "Ti2Fe4Ga3", "space_group": "P-3m1", "property": "magnetic moments under pressure", "method": {"name": "r²SCAN, from cells of slightly less and more volume with the shape and atoms relaxed, at 0 K", "program": "dft", "known_error": "In our tests of r²SCAN on three strongly magnetic metals, the net moment's fall with pressure was within 12% of the measured one in two of them, but three times too small in YFe₂, and in 29 crystals whose d ln m/d ln V was 1 or more, another meta-GGA found no magnetic order in half, and typically differed by a factor of two in the rest."}, "notes": ["The remaining notes are on the crystal's structure and ground state.", "r²SCAN puts the magnetic metals Cr, Fe and Co too low in energy beside many of their compounds, so one that has been made can seem unstable, most of all where that element is among its competing phases.", "r²SCAN can give a metal moments that are too large, or that the real one lacks, and can choose the wrong order."], "caution": "The crystal's structure or ground state is in some doubt; see the notes after the results.", "structure": {"cell": {"a": 4.205, "c": 7.709}, "sites": [["Ti", "2d", "1/3", "2/3", 0.2142], ["Fe", "2c", 0, 0, 0.3443], ["Fe", "2d", "1/3", "2/3", 0.8969], ["Ga", "1a", 0, 0, 0], ["Ga", "2d", "1/3", "2/3", 0.5787]], "relaxed_in": "r²SCAN", "starting_structure": "a calculated one from the Alexandria database"}, "values": {"log_moment_slope_with_log_volume": 2.24, "hydrostatic_bulk_modulus_GPa": 123}, "ground_state": {"method": "r²SCAN", "program": "dft", "energy_above_hull_meV_per_atom": 101, "magnetic_order": "antiferromagnetic"}, "notes_on_the_results": {"notes": ["With 2% less and more volume (steps of 0.02 in ln V), and the shape and atoms relaxed, in the same magnetic order, the pressure changes by +2.54 and −2.38 GPa, which is a bulk modulus of 123 GPa. Each 1% of volume changes a by 0.35% and c by 0.31%.", "The integral of the spin density's size, which is 1.07 μB per atom, changes by −4.77% when squeezed and by +4.19% when stretched, so d ln m/d ln V is 2.24.", "The remaining notes are on the crystal's structure and ground state.", "In its magnetic order, a distortion strains the crystal by up to 0.8% and shifts atoms by up to 0.08 Å, which is averaged out in the structure that is given."]}, "run_times": {"this_property": ["r²SCAN relaxation in a fixed cell, 7 runs (18 atoms, 384 k-points, spin-polarised): from 42 s (4 steps) to 95 s (2 steps) on 16 vCPUs, summing to 7.5 min."]}}